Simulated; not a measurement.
{"formula": "Tl4SiS4", "space_group": "Cc", "property": "point defect", "of": {"defect": "F on S's site", "site": ["S", "4a", 0.2066, 0.1475, 0.2644]}, "method": {"name": "r²SCAN+rVV10 supercell at one k-point, searched from several starting structures in PBEsol, corrected for its size, and set against HSE06's band edges", "program": "VASP 6.6.1, with our DFT code for the band edges and the permittivity, and pydefect 0.10.1 for the correction"}, "notes": ["Charges from +3 to −1 were calculated, in a supercell of 54 atoms whose images lie 11.2 Å apart. There, at one mean-value k-point, away from Γ, VASP relaxed 18 defect structures with PBEsol, and then, with r²SCAN+rVV10, the best at each charge that the defect held. A relaxation stops, often at its first step in the second functional, once it is predicted to gain under 4 meV more in the first or 8 meV in the second, and that gain is counted. One that runs out of steps may have up to 50 meV left. The size correction (after Kumagai and Oba) uses a static permittivity of 20 to 35 by axis. Of three sites it is on the one that is lowest at a charge of +1, by 0.02 and 0.13 eV in PBEsol. Its other charges were started only there, and on another site its levels may differ. Of the four sites that S has, only three were calculated.", "Only the nearest neighbours are listed, so longer bonds may be left out.", "The remaining notes are on the crystal's structure and ground state.", "The gap in r²SCAN+rVV10 is typically 20 to 30% too narrow, by our tests.", "With spin–orbit coupling a gap in r²SCAN+rVV10 is usually too narrow, so it needn't be nearer the real one than the gap without."], "caution": "Some of these results are doubtful; see the notes after them.", "structure": {"cell": {"a": 12.526, "b": 11.184, "c": 7.513, "beta": 112.79}, "sites": [["Tl", "4a", 0, -0.0022, 0], ["Tl", "4a", 0.0902, 0.2909, 0.4738], ["Tl", "4a", 0.1625, 0.374, 0.9953], ["Tl", "4a", 0.2967, 0.1133, 0.9042], ["Si", "4a", 0.3731, 0.2102, 0.4487], ["S", "4a", 0.2066, 0.1475, 0.2644], ["S", "4a", 0.3523, 0.3484, 0.6271], ["S", "4a", 0.456, 0.2779, 0.2709], ["S", "4a", 0.4693, 0.0641, 0.6211]], "relaxed_in": "r²SCAN+rVV10", "starting_structure": "a calculated one from the Materials Project"}, "values": {"stable_charges": null, "transition_levels": null, "formation_energy_with_fermi_level_at_valence_band_top_eV": null, "formation_energy_with_fermi_level_in_mid_gap_eV": null}, "ground_state": {"method": "r²SCAN+rVV10", "program": "our DFT code", "energy_above_hull_meV_per_atom": 0, "magnetic_order": "none"}, "notes_on_the_results": {"notes": ["The band edges are HSE06's, by our DFT code, 2.4 eV apart. Aligned by the mean electrostatic potential, HSE06's valence-band top lies 0.21 eV below r²SCAN+rVV10's, and its conduction-band bottom 0.12 eV above r²SCAN+rVV10's, whose gap is 2.11 eV with the supercell's settings. These values leave out spin–orbit coupling, which narrows the ground state's gap by 0.27 eV. Unless it is said below, a deep level stays put while those edges move, so its depth changes by that edge's shift.", "The defect's levels aren't settled, since at a charge of +3 the whole cell rearranged. Started from the same rearrangement, the perfect supercell gains nothing that matters in PBEsol, so the rearrangement is the defect's own, and reaches too far for this cell.", "The study goes on without counting those runs of the defect, so none of the numbers below is settled. That leaves no calculated state at a charge of +3, though one there may be stable. It may lie far lower, so any formation energy below may be far too high, and any charge beyond those that were calculated is a guess. As the Fermi level rises through the gap, the defect's charge goes from +1 to −1. (+1/−1) lies 2.28 eV above the valence-band top and 0.16 eV below the conduction-band bottom. It takes more than one electron at once, but there the charge 0 lies 0.01 eV higher, so near that a negative U isn't shown. At a charge of −1 the electron has a wide orbital made of the band's own states, so that electron's energy is counted from the conduction-band bottom, and moves with it from r²SCAN to HSE06.", "At a charge of +1, it has 1 Si at 1.66 Å, where S had 1 Si at 2.13 Å, and lies 0.5 Å off the site. At a charge of −1, it has 1 Si at 1.65 Å, where S had 1 Si at 2.13 Å, and lies 1.0 Å off the site, and 3 Tl atoms have moved 0.6 to 0.8 Å towards the defect's site.", "Formation energy, not settled: 0.14 eV with the Fermi level in mid-gap (−1.08 eV at the valence-band top and 1.04 eV at the conduction-band bottom), under the conditions of growth that favour the defect most, with chemical potentials, counted from the elements at 0 K, of −4.34 eV for F and −1.41 eV for S, in equilibrium with elemental Si, elemental Tl and solid Tl₂SiF₆ from the Materials Project. Where the energy is below zero, the defect would form until it had moved the Fermi level.", "At a charge of −1 the defect can capture a hole from the valence-band top, which frees 2.27 eV. Its luminescence isn't settled, since its levels aren't, so these numbers are only for information. The atoms then move, by 19.1 amu^½ Å in mass-weighted distance, and give 0.41 eV to phonons, so the emission peaks at 1.86 eV. Of that relaxation, 0.15 eV is the correction for the cell's size, mostly for the ions' polarisation beyond it. The motion and its forces are only those within the cell. By the forces that set off that motion, the phonons' mean energy is 11 meV, and so the Huang–Rhys factor is 36. That makes the band 0.16 eV wide at half its height in the cold, and 0.35 eV at 300 K. The two states' parabolas cross 2.1 eV up, which is the classical barrier to capture without light. Any error in HSE06's gap passes into these energies. This capture is at the level (0/−1), 2.27 eV above the valence-band top and 0.17 eV below the conduction-band bottom. That isn't among the levels above, since the state at a charge of 0 misses being stable by 0.01 eV where it comes nearest. In that state, with one unpaired electron and 34% of the atoms' spin on two Tl, it has 1 Si at 1.65 Å, where S had 1 Si at 2.13 Å, and lies 0.6 Å off the site.", "At a charge of +3 and −1 at least one starting structure didn't settle, or rearranged the whole cell, and is left out.", "These further numbers aren't settled. A state at a charge of +3 isn't counted, since the whole cell rearranged. If it is counted, then by r²SCAN+rVV10's own states, at +3, +1, 0 and −1, (+3/+1) lies 0.11 eV above the valence-band top."], "on_the_method": {"known_error": "Twenty donors' levels were 0.15 eV from measured ones on average, but the seven deeper than 0.1 eV were 0.4 off and the worst 1.4; formation energies were 0.5 eV off for Schottky and Frenkel pairs, nearly all in halides, and a like calculation of neutral oxygen vacancies was 0.8 eV off."}}, "run_times": {"this_property": ["Our DFT code, r²SCAN single point (18 atoms, 24 k-points): 22 s on 4 vCPUs (AMD EPYC).", "Our DFT code, r²SCAN single point (18 atoms, 80 k-points): 15 s on 16 vCPUs (AMD EPYC).", "Our DFT code, r²SCAN single point with band energies, 3 runs (18 atoms, 24 k-points): from 13 s (bands at 27 k-points) to 25 s (bands at 68 k-points) on 16 vCPUs (AMD EPYC), summing to 58 s.", "Our DFT code, HSE06 single point with band energies (18 atoms, 3×3×3 k-mesh, bands at 3 k-points): 2.0 min on 16 vCPUs (AMD EPYC).", "Our DFT code, r²SCAN single point with band energies (18 atoms, 36 k-points, bands at 4 k-points): 28 s on 4 vCPUs (Intel Xeon).", "Our DFT code, r²SCAN DFPT Γ-point phonons, permittivity and Born charges with their ground state (18 atoms, 36 k-points, further k-points of its own for the field's response): 93 s on 16 vCPUs (Intel Xeon).", "Our DFT code, r²SCAN DFPT Γ-point phonons with their ground state (18 atoms, 120 k-points): 92 s on 16 vCPUs (AMD EPYC).", "pydefect, finite-size charge corrections, 19 runs: 2 to 3 s each on 4 vCPUs, summing to 43 s.", "Its runs, timed or not, include those on the perfect crystal, and any on an element, but not those behind its hull of competing phases."]}}